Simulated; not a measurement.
{"formula": "AgHg2InS4", "space_group": "I-42m", "property": "effective masses", "method": {"name": "r²SCAN+rVV10 without spin–orbit coupling or phonons, as the bare bands' conductivity masses, averaged over each edge's carriers at 300 K", "program": "The DFT code and BoltzTraP2 26.3.1"}, "notes": ["A carrier's mass is the harmonic mean over directions.", "The distance to the next band is the least at one k-point, among the states within 0.1 eV of the edge.", "A density-of-states mass gives the effective density of states at 300 K, and can lie under the conductivity mass where a band isn't parabolic.", "The remaining notes are on the crystal's structure and ground state.", "The ground state's two gaps alone don't show whether spin–orbit coupling has inverted the bands.", "r²SCAN+rVV10 puts Cu's and Ag's filled d levels too high, so such a compound's gap is typically 0.6 to 1.1 eV too narrow, and can close."], "caution": "Some of these results are doubtful; see the notes after them.", "values": {"electron_mass_mₑ": 0.063, "electron_masses_by_direction_mₑ": {"in the ab plane": 0.068, "along c": 0.055}, "electron_density_of_states_mass_mₑ": 0.054, "effective_density_of_conduction_states_at_300_K_per_cm3": 3.1e+17, "conduction_bottom_at": "Γ", "distance_to_the_next_conduction_band_eV": 3.03, "hole_mass_mₑ": 0.67, "hole_masses_by_direction_mₑ": {"in the ab plane": 0.84, "along c": 0.48}, "hole_density_of_states_mass_mₑ": 0.84, "effective_density_of_valence_states_at_300_K_per_cm3": 1.9e+19, "valence_top_at": "Γ", "distance_to_the_next_valence_band_eV": 0.04}, "structure": {"cell": {"a": 5.883, "c": 11.514}, "sites": [["Ag", "2a", 0, 0, 0], ["Hg", "4d", 0, 0.5, 0.25], ["In", "2b", 0, 0, 0.5], ["S", "8i", 0.2457, 0.2457, 0.3789]], "relaxed_in": "r²SCAN+rVV10", "starting_structure": "a calculated one from the Alexandria database"}, "ground_state": {"method": "r²SCAN+rVV10", "program": "dft", "energy_above_hull_meV_per_atom": 23, "magnetic_order": "none"}, "notes_on_the_results": {"notes": ["The gap of these bands, 0.22 eV, is well under HSE06's with spin–orbit coupling, 0.87, so a light band's mass is probably too light."], "on_the_method": {"known_error": "These bands' gap is far from HSE06's, which our tests don't cover, and a light band's mass can then be off by a factor of two or more."}}, "run_times": {"this_property": ["r²SCAN+rVV10 single point with band energies (8 atoms, 147 k-points, bands at 30 k-points): 25 s on 4 vCPUs (AMD EPYC).", "r²SCAN+rVV10 single point with band energies, 5 runs (8 atoms, 147 k-points): from 9 s (bands at 143 k-points) to 21 s (bands at 320 k-points) on 16 vCPUs (AMD EPYC), summing to 73 s.", "BoltzTraP2, band interpolation and Boltzmann transport (8 atoms, 4 bands, 451 irreducible k-points): 12 s on 4 vCPUs (AMD EPYC).", "Together these used 22 vCPU-minutes."]}}